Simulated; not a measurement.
{"formula": "ScAuGa5", "space_group": "P4/mmm", "property": "electric field gradients and quadrupole couplings", "method": {"name": "r²SCAN", "program": "dft", "known_error": "These runs use's own PAW data, which differ from the ground state's."}, "notes": ["The gradients are for atoms at rest. Vzz is the tensor's principal value of largest size. A coupling is the size of eQVzz/h, for the isotope's tabulated quadrupole moment Q (Stone, IAEA, INDC(NDS)-0833, 2021). A site's number counts its element's sites in the structure's order.", "Spin–orbit coupling is left out, which can move the gradients at and beside Au. In our tests it moved some heavy elements' by next to nothing, and Bi's in Bi₂Se₃ by over half."], "caution": "Some of these results are doubtful; see the notes after them.", "values": {"sites": {"Sc": {"Vzz_1e21_V_per_m2": -0.49, "asymmetry": 0.0, "isotope": "45Sc", "quadrupole_coupling_size_MHz": 2.63, "highest_NQR_line_MHz": 0.563}, "Au": {"Vzz_1e21_V_per_m2": 3.23, "asymmetry": 0.0, "Vzz_axis": "along c", "isotope": "197Au", "quadrupole_coupling_size_MHz": 42.7, "highest_NQR_line_MHz": 21.3}, "Ga1": {"Vzz_1e21_V_per_m2": 2.87, "asymmetry": 0.0, "isotope": "69Ga", "quadrupole_coupling_size_MHz": 11.9, "highest_NQR_line_MHz": 5.94}, "Ga2": {"Vzz_1e21_V_per_m2": 8.32, "asymmetry": 0.21, "isotope": "69Ga", "quadrupole_coupling_size_MHz": 34.4, "highest_NQR_line_MHz": 17.3}}}, "structure": {"cell": {"a": 4.345, "c": 6.699}, "sites": [["Sc", "1a", 0, 0, 0], ["Au", "1b", 0, 0, 0.5], ["Ga", "1c", 0.5, 0.5, 0], ["Ga", "4i", 0, 0.5, 0.2786]], "relaxed_in": "r²SCAN", "starting_structure": "a calculated one from the Alexandria database"}, "ground_state": {"method": "r²SCAN", "program": "dft", "energy_above_hull_meV_per_atom": 94, "magnetic_order": "none"}, "notes_on_the_results": {"notes": ["At Au, a coarser mesh of k-points changes the gradient by 16%.", "By Löwdin's projections in the DFT code, Au's d orbitals hold 9.48 electrons, and dxy + dx²−y² − (dxz + dyz)/2 − dz² is −0.01, with z along the axis of Vzz. These counts move charge from anions to cations, so they compare only between sites with like neighbours, and to about 0.03 electron. A positive imbalance makes Vzz more positive, but uneven p orbitals, which aren't counted, often outweigh it.", "The gradient at Au is less sure than the known error says. Those of linear gold(I) were 11 to 38% too small, and those of square-planar gold(III) up to 1.9 mm/s off, most of all where the measured one is near zero.", "At Sc, Ga1 and Ga2, a coarser mesh of k-points may change the gradient by up to a quarter, or by 0.04 × 10²¹ V/m² where it is small."]}, "run_times": {"this_property": ["r²SCAN single point with electric field gradients (7 atoms, 3,072 k-points): 65 s on 4 vCPUs (Intel Xeon).", "r²SCAN single point with electric field gradients on a coarser k-mesh as a check (7 atoms, 1,452 k-points): 25 s on 4 vCPUs (Intel Xeon).", "r²SCAN single point (7 atoms, 640 k-points): 11 s on 4 vCPUs (AMD EPYC).", "Together these used 6.7 vCPU-minutes."]}}